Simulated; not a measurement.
{"formula": "ScMoO4", "space_group": "Pbcn", "property": "infrared spectrum", "method": {"name": "r²SCAN+U (U = 2.7 eV on Mo), from the harmonic vibrations at Γ and the Born charges, with those charges from Berry phases, and with the electronic permittivity in HSE06", "program": "dft", "known_error": "In our tests of r²SCAN on 200 measured infrared and Raman lines of 41 crystals, half of the frequencies were within 1.6% and nine in ten within 7%, soft ones worst, but no intensity was compared with a measurement; none of those tests was on a magnet."}, "notes": ["In our tests HSE06's electronic permittivity was 5% below the measured one in MnO, and 7 to 25% below PBEsol+U's in four oxides.", "By symmetry, the optical modes are 7Ag + 8B1g + 7B2g + 8B3g, seen in Raman spectra alone; 10B1u + 9B2u + 10B3u, seen in infrared spectra alone; and 10Au, seen in neither.", "Only a few kinds of bond are examined in naming a mode's motion, so it may also stretch others.", "The lines are at their harmonic, transverse frequencies. Stability away from Γ wasn't calculated. Intensities are areas, averaged over directions and for a mole of the formula as it's written. A relative one has the largest as 100, and is null where symmetry forbids the line. Brackets give the direction of the field that is absorbed. Only the main shares of the kinetic energy are given.", "The remaining notes are on the crystal's structure and ground state.", "The gap in r²SCAN+U may be too narrow, but a U on Mo or W can also open a gap in a crystal that is really a metal.", "r²SCAN+U can choose the wrong magnetic order, or give one to a crystal that really has none.", "A U can give moments to a compound with one d electron that really has none, as it does the metal SrVO₃, and VO₂, whose ions really pair."], "caution": "Some of these results are doubtful; see the notes after them.", "values": {"infrared_active_lines": 29, "strongest_line_cm-1": 287, "its_intensity_km_per_mol": 1240, "total_intensity_km_per_mol": 10023, "highest_polar_longitudinal_frequency_cm-1": 815, "lines": [{"frequency_cm-1": 96, "symmetry": "B1u (∥ c)", "relative_intensity": 2, "raman_active": false, "kinetic_energy": "Sc 63%, O 31%"}, {"frequency_cm-1": 101, "symmetry": "Ag", "relative_intensity": null, "raman_active": true, "kinetic_energy": "Mo 81%, O 19%"}, {"frequency_cm-1": 120, "symmetry": "B3u (∥ a)", "relative_intensity": 0, "raman_active": false, "kinetic_energy": "Mo 56%, Sc 41%"}, {"frequency_cm-1": 127, "symmetry": "B1g", "relative_intensity": null, "raman_active": true, "kinetic_energy": "Mo 70%, O 30%"}, {"frequency_cm-1": 136, "symmetry": "Au", "relative_intensity": null, "raman_active": false, "kinetic_energy": "Sc 69%, O 25%"}, {"frequency_cm-1": 149, "symmetry": "B2u (∥ b)", "relative_intensity": 0, "raman_active": false, "kinetic_energy": "Sc 61%, Mo 25%"}, {"frequency_cm-1": 159, "symmetry": "B1u (∥ c)", "relative_intensity": 55, "raman_active": false, "kinetic_energy": "Sc 37%, Mo 32%, O 31%"}, {"frequency_cm-1": 170, "symmetry": "B3g", "relative_intensity": null, "raman_active": true, "kinetic_energy": "O 61%, Mo 39%"}, {"frequency_cm-1": 185, "symmetry": "Au", "relative_intensity": null, "raman_active": false, "kinetic_energy": "Sc 65%, Mo 27%"}, {"frequency_cm-1": 188, "symmetry": "B1u (∥ c)", "relative_intensity": 8, "raman_active": false, "kinetic_energy": "O 59%, Sc 40%"}, {"frequency_cm-1": 197, "symmetry": "B3u (∥ a)", "relative_intensity": 3, "raman_active": false, "kinetic_energy": "Sc 61%, Mo 24%, O 16%"}, {"frequency_cm-1": 206, "symmetry": "B2u (∥ b)", "relative_intensity": 51, "raman_active": false, "kinetic_energy": "Sc 48%, O 40%"}, {"frequency_cm-1": 210, "symmetry": "Ag", "relative_intensity": null, "raman_active": true, "kinetic_energy": "O 99%"}, {"frequency_cm-1": 218, "symmetry": "B3g", "relative_intensity": null, "raman_active": true, "kinetic_energy": "O 69%, Mo 31%"}, {"frequency_cm-1": 222, "symmetry": "B1g", "relative_intensity": null, "raman_active": true, "kinetic_energy": "Mo 87%"}, {"frequency_cm-1": 223, "symmetry": "B3u (∥ a)", "relative_intensity": 33, "raman_active": false, "kinetic_energy": "Sc 54%, O 43%"}, {"frequency_cm-1": 234, "symmetry": "B1u (∥ c)", "relative_intensity": 34, "raman_active": false, "kinetic_energy": "O 75%"}, {"frequency_cm-1": 234, "symmetry": "Au", "relative_intensity": null, "raman_active": false, "kinetic_energy": "Sc 72%, O 25%"}, {"frequency_cm-1": 242, "symmetry": "B3g", "relative_intensity": null, "raman_active": true, "kinetic_energy": "O 54%, Mo 46%"}, {"frequency_cm-1": 255, "symmetry": "B3u (∥ a)", "relative_intensity": 23, "raman_active": false, "kinetic_energy": "O 43%, Sc 42%"}, {"frequency_cm-1": 256, "symmetry": "B1g", "relative_intensity": null, "raman_active": true, "kinetic_energy": "O 83%, Mo 17%"}, {"frequency_cm-1": 266, "symmetry": "B3u (∥ a)", "relative_intensity": 19, "raman_active": false, "kinetic_energy": "O 76%, Mo 16%"}, {"frequency_cm-1": 266, "symmetry": "B2u (∥ b)", "relative_intensity": 7, "raman_active": false, "kinetic_energy": "O 58%, Sc 42%"}, {"frequency_cm-1": 272, "symmetry": "B2g", "relative_intensity": null, "raman_active": true, "kinetic_energy": "O 55%, Mo 45%"}, {"frequency_cm-1": 281, "symmetry": "Au", "relative_intensity": null, "raman_active": false, "kinetic_energy": "O 59%, Sc 37%"}, {"frequency_cm-1": 287, "symmetry": "B1u (∥ c)", "relative_intensity": 100, "raman_active": false, "kinetic_energy": "O 38%, Sc 37%, Mo 25%"}, {"frequency_cm-1": 291, "symmetry": "B2g", "relative_intensity": null, "raman_active": true, "kinetic_energy": "O 64%, Mo 36%"}, {"frequency_cm-1": 314, "symmetry": "Ag", "relative_intensity": null, "raman_active": true, "kinetic_energy": "O 87%"}, {"frequency_cm-1": 316, "symmetry": "B3g", "relative_intensity": null, "raman_active": true, "kinetic_energy": "Mo 53%, O 47%"}, {"frequency_cm-1": 320, "symmetry": "B2u (∥ b)", "relative_intensity": 20, "raman_active": false, "kinetic_energy": "O 62%, Sc 28%"}, {"frequency_cm-1": 326, "symmetry": "Au", "relative_intensity": null, "raman_active": false, "kinetic_energy": "Mo 47%, O 27%, Sc 26%"}, {"frequency_cm-1": 332, "symmetry": "B1g", "relative_intensity": null, "raman_active": true, "kinetic_energy": "O 97%"}, {"frequency_cm-1": 340, "symmetry": "B3u (∥ a)", "relative_intensity": 6, "raman_active": false, "kinetic_energy": "Sc 48%, O 35%, Mo 16%"}, {"frequency_cm-1": 340, "symmetry": "B2u (∥ b)", "relative_intensity": 3, "raman_active": false, "kinetic_energy": "O 54%, Sc 45%"}, {"frequency_cm-1": 347, "symmetry": "Au", "relative_intensity": null, "raman_active": false, "kinetic_energy": "O 93%"}, {"frequency_cm-1": 357, "symmetry": "B1u (∥ c)", "relative_intensity": 19, "raman_active": false, "kinetic_energy": "Sc 47%, Mo 31%, O 22%"}, {"frequency_cm-1": 383, "symmetry": "B2u (∥ b)", "relative_intensity": 82, "raman_active": false, "kinetic_energy": "O 87%"}, {"frequency_cm-1": 394, "symmetry": "B2g", "relative_intensity": null, "raman_active": true, "kinetic_energy": "O 93%"}, {"frequency_cm-1": 397, "symmetry": "B1u (∥ c)", "relative_intensity": 5, "raman_active": false, "kinetic_energy": "O 72%, Sc 18%"}, {"frequency_cm-1": 403, "symmetry": "B3u (∥ a)", "relative_intensity": 50, "raman_active": false, "kinetic_energy": "O 89%"}, {"frequency_cm-1": 409, "symmetry": "Ag", "relative_intensity": null, "raman_active": true, "kinetic_energy": "O 100%"}, {"frequency_cm-1": 425, "symmetry": "Ag", "relative_intensity": null, "raman_active": true, "kinetic_energy": "O 98%"}, {"frequency_cm-1": 426, "symmetry": "Au", "relative_intensity": null, "raman_active": false, "kinetic_energy": "O 90%"}, {"frequency_cm-1": 429, "symmetry": "B2g", "relative_intensity": null, "raman_active": true, "kinetic_energy": "O 100%"}, {"frequency_cm-1": 431, "symmetry": "B1g", "relative_intensity": null, "raman_active": true, "kinetic_energy": "O 98%"}, {"frequency_cm-1": 435, "symmetry": "B3g", "relative_intensity": null, "raman_active": true, "kinetic_energy": "O 99%"}, {"frequency_cm-1": 443, "symmetry": "B1u (∥ c)", "relative_intensity": 0, "raman_active": false, "kinetic_energy": "O 78%"}, {"frequency_cm-1": 448, "symmetry": "B2u (∥ b)", "relative_intensity": 39, "raman_active": false, "kinetic_energy": "O 69%, Sc 31%"}, {"frequency_cm-1": 449, "symmetry": "B3g", "relative_intensity": null, "raman_active": true, "kinetic_energy": "O 97%"}, {"frequency_cm-1": 457, "symmetry": "B3u (∥ a)", "relative_intensity": 31, "raman_active": false, "kinetic_energy": "O 94%"}, {"frequency_cm-1": 475, "symmetry": "Au", "relative_intensity": null, "raman_active": false, "kinetic_energy": "O 91%"}, {"frequency_cm-1": 493, "symmetry": "B1g", "relative_intensity": null, "raman_active": true, "kinetic_energy": "O 93%", "motion": "stretches Mo–O"}, {"frequency_cm-1": 494, "symmetry": "B2g", "relative_intensity": null, "raman_active": true, "kinetic_energy": "O 93%", "motion": "stretches Mo–O"}, {"frequency_cm-1": 517, "symmetry": "B1g", "relative_intensity": null, "raman_active": true, "kinetic_energy": "O 88%", "motion": "stretches Mo–O"}, {"frequency_cm-1": 547, "symmetry": "B1u (∥ c)", "relative_intensity": 78, "raman_active": false, "kinetic_energy": "O 72%, Mo 18%", "motion": "stretches Mo–O"}, {"frequency_cm-1": 562, "symmetry": "B3u (∥ a)", "relative_intensity": 32, "raman_active": false, "kinetic_energy": "O 97%", "motion": "stretches Mo–O"}, {"frequency_cm-1": 565, "symmetry": "Ag", "relative_intensity": null, "raman_active": true, "kinetic_energy": "O 98%", "motion": "stretches Mo–O"}, {"frequency_cm-1": 565, "symmetry": "B2u (∥ b)", "relative_intensity": 51, "raman_active": false, "kinetic_energy": "O 96%", "motion": "stretches Mo–O"}, {"frequency_cm-1": 570, "symmetry": "Au", "relative_intensity": null, "raman_active": false, "kinetic_energy": "O 82%", "motion": "stretches Mo–O"}, {"frequency_cm-1": 574, "symmetry": "B3u (∥ a)", "relative_intensity": 56, "raman_active": false, "kinetic_energy": "O 74%, Mo 17%", "motion": "stretches Mo–O"}, {"frequency_cm-1": 581, "symmetry": "B2g", "relative_intensity": null, "raman_active": true, "kinetic_energy": "O 97%"}, {"frequency_cm-1": 650, "symmetry": "B3g", "relative_intensity": null, "raman_active": true, "kinetic_energy": "O 92%", "motion": "stretches Mo–O"}, {"frequency_cm-1": 662, "symmetry": "B1u (∥ c)", "relative_intensity": 0, "raman_active": false, "kinetic_energy": "O 91%", "motion": "stretches Mo–O"}, {"frequency_cm-1": 663, "symmetry": "B1g", "relative_intensity": null, "raman_active": true, "kinetic_energy": "O 99%", "motion": "stretches Mo–O"}, {"frequency_cm-1": 729, "symmetry": "Ag", "relative_intensity": null, "raman_active": true, "kinetic_energy": "O 100%", "motion": "stretches Mo–O"}, {"frequency_cm-1": 740, "symmetry": "Au", "relative_intensity": null, "raman_active": false, "kinetic_energy": "O 98%", "motion": "stretches Mo–O"}, {"frequency_cm-1": 759, "symmetry": "B2u (∥ b)", "relative_intensity": 0, "raman_active": false, "kinetic_energy": "O 89%", "motion": "stretches Mo–O"}, {"frequency_cm-1": 767, "symmetry": "B2g", "relative_intensity": null, "raman_active": true, "kinetic_energy": "O 99%", "motion": "stretches Mo–O"}, {"frequency_cm-1": 770, "symmetry": "B3g", "relative_intensity": null, "raman_active": true, "kinetic_energy": "O 81%, Mo 19%", "motion": "stretches Mo–O"}]}, "structure": {"cell": {"a": 4.747, "b": 5.75, "c": 10.144}, "sites": [["Sc", "4a", 0, 0, 0], ["Mo", "4c", 0, 0.3385, 0.25], ["O", "8d", 0.2041, 0.281, 0.0925], ["O", "8d", 0.2389, 0.0553, 0.3263]], "relaxed_in": "r²SCAN+U (U = 2.7 eV on Mo)", "starting_structure": "a calculated one from the Alexandria database"}, "ground_state": {"method": "r²SCAN+U", "program": "dft", "energy_above_hull_meV_per_atom": 37, "magnetic_order": "antiferromagnetic"}, "notes_on_the_results": {"notes": ["The second strongest line, at 383 cm⁻¹, is 82% as strong as the strongest, so a small error could make them change places.", "The Born charges, as means over directions and each element's atoms, are 4.55 for Sc, 6.57 for Mo and −2.78 for O. A line's dipole needn't follow from the mean Born charges, since their principal values run from 3.53 to 5.62 for Sc and from −4.99 to −1.11 for O."]}, "run_times": {"this_property": ["r²SCAN+U finite-difference Γ-point phonons with their ground state (24 atoms, 80 k-points, spin-polarised): 40 min on 16 vCPUs (AMD EPYC).", "r²SCAN+U single point with Berry-phase polarisation, 19 runs (24 atoms, 224 k-points, spin-polarised): 2.5 to 5.4 min each on 16 vCPUs (AMD EPYC), summing to 83 min.", "HSE06 single point (24 atoms, 36 k-points, spin-polarised): 5.3 min on 16 vCPUs (AMD EPYC).", "HSE06 DFPT permittivity and Born charges with their ground state (24 atoms, 36 k-points, spin-polarised): 62 min on 32 vCPUs (AMD EPYC).", "Together these used 67 vCPU-hours."]}}